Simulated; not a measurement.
{"formula": "CuZn5", "space_group": "Pmma", "property": "relaxed structure and formation energy", "method": {"name": "r²SCAN", "program": "dft", "known_error": "On alloys and other crystals with few anions or none in our tests, it missed measured formation enthalpies by 0.05 eV per atom and volumes by 1.5% on average. Its competing phases and elements may have used any of our builds. Put on one zero, their energies agreed within 0.13 meV per atom in nine of ten, but about one magnetic run in fifty ended in another state."}, "notes": ["A learned potential took the relaxation's first steps, and DFT finished it. No distortion of lower symmetry was looked for, except any that an order of spins or orbitals brings, so the crystal may be unstable against one.", "The hull is built from a list of measured and predicted phases of these elements, in the same method. Most of those were relaxed by a learned potential and then loosely by DFT, which in a few left the potential's cell as it was.", "In our tests the cohesive energies of 22 transition metals missed by 0.4 eV per atom on average, and a compound carries its elements' errors in proportion.", "The states at the Fermi level are averaged over about 0.1 eV.", "A label such as Zn1 counts that element's sites, in the structure's order.", "The formation energy is relative to fcc Cu and hcp Zn."], "caution": "Some of these results are doubtful; see the notes after them.", "values": {"formation_energy_eV_per_atom": -0.054, "energy_above_hull_meV_per_atom": 8, "cohesive_energy_eV_per_atom": 1.93, "band_gap_eV": 0.0, "states_at_fermi_level_per_eV_per_atom": 0.17, "unenhanced_sommerfeld_coefficient_mJ_per_K2_per_mol_of_atoms": 0.4, "density_g_per_cm3": 8.05, "volume_Å3_per_atom": 13.43, "magnetic_order": "none", "dimensions_of_bonding": 3, "is_polar": false, "nearest_neighbours_Å": {"Cu–Zn": 2.59, "Zn–Zn": 2.61}, "neighbours": {"Cu": "10 Zn at 2.59 to 2.72 Å and 2 Cu at 2.72 Å [anticuboctahedron]", "Zn1": "8 Zn (2 at 2.61, 4 at 2.62 and 2 at 2.72 Å) and 4 Cu (2 at 2.69 and 2 at 2.72 Å) [anticuboctahedron]", "Zn2": "1 Cu at 2.61 Å and 11 Zn at 2.62 to 2.73 Å [anticuboctahedron]", "Zn3": "2 Cu at 2.59 Å and 10 Zn at 2.61 to 2.73 Å [anticuboctahedron]"}, "lowest_mixture_of_other_formulas": [{"formula": "CuZn7", "space_group": "P-6m2", "share_of_atoms": 0.794, "formation_energy_eV_per_atom": -0.048, "structure_is_from": "Alexandria"}, {"formula": "Cu17Zn35", "space_group": "P1", "share_of_atoms": 0.206, "formation_energy_eV_per_atom": -0.115, "structure_is_from": "the Materials Project"}], "energy_above_that_mixture_meV_per_atom": 8}, "structure": {"cell": {"a": 12.687, "b": 2.716, "c": 4.677}, "sites": [["Cu", "2e", 0.25, 0, 0.1648], ["Zn", "2f", 0.25, 0.5, 0.6691], ["Zn", "4i", 0.0841, 0, 0.8354], ["Zn", "4j", 0.0869, 0.5, 0.3302]], "relaxed_in": "r²SCAN", "before_relaxation": {"source": "a calculated one from the Alexandria database", "space_group": "Pmma", "cell": {"a": 12.825, "b": 2.791, "c": 4.743}, "sites": [["Cu", "2e", 0.25, 0, 0.1675], ["Zn", "2f", 0.25, 0.5, 0.6713], ["Zn", "4i", 0.0839, 0, 0.8355], ["Zn", "4j", 0.0867, 0.5, 0.3299]]}}, "notes_on_the_results": {"notes": ["Another structure of this formula, one from OQMD in space group P-62m, lies 8 meV per atom below the crystal. That structure has a formation energy of −0.062 eV per atom and 13.4 Å³ per atom, and is listed with 6 atoms in its primitive cell. On its own mesh of k-points, that structure's gap is zero in r²SCAN.", "No lower state came from starting with parallel spins."]}, "run_times": {"relaxation_and_ground_state": ["The learned potential PET-MAD, first guess at the structure, which DFT may not use (12 atoms): 18 s on 4 vCPUs (Intel Xeon).", "r²SCAN single point, 5 runs (12 atoms): from 11 s (200 k-points, light settings) to 33 s (528 k-points) on 4 vCPUs (Intel Xeon), summing to 1.8 min.", "r²SCAN relaxation, 2 runs (12 atoms): 16 s (224 k-points, 5 steps) and 35 s (528 k-points, 6 steps) on 16 vCPUs (Intel Xeon).", "r²SCAN single point with band energies (12 atoms, 280 k-points, bands at 258 k-points): 24 s on 16 vCPUs (Intel Xeon).", "Together these used 28 vCPU-minutes."]}}